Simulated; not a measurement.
{"formula": "LaScSb", "space_group": "I4/mmm", "property": "electric field gradients and quadrupole couplings", "method": {"name": "r²SCAN+rVV10", "program": "dft", "known_error": "In our tests on 74 crystals, none a known magnet or with a U, 83 quadrupole couplings lay typically 10% from the measured ones, but small ones can be far off, and in four salts with nearly degenerate d orbitals Fe's Mössbauer splittings were mostly 1.6 to 3 times too large."}, "notes": ["The gradients are for atoms at rest. Vzz is the tensor's principal value of largest size. A coupling is the size of eQVzz/h, for the isotope's tabulated quadrupole moment Q (Stone, IAEA, INDC(NDS)-0833, 2021).", "Spin–orbit coupling is left out, which can move the gradients at and beside Sb. In our tests it moved some heavy elements' by next to nothing, and Bi's in Bi₂Se₃ by over half.", "The gradients are those of the magnetic state, whose order, uneven filling of the orbitals or slight distortion can give a site a gradient or an asymmetry that the structure's symmetry forbids. Where it makes a site's atoms differ, the largest is given. An NQR line leaves out the hyperfine field of that order, which would split it.", "The remaining notes are on the crystal's structure and ground state.", "r²SCAN+rVV10 can give a metal moments that are too large, or that the real one lacks, and can choose the wrong order."], "caution": "Some of these results are doubtful; see the notes after them.", "values": {"sites": {"La": {"Vzz_1e21_V_per_m2": -2.0, "asymmetry": 0.0, "isotope": "139La", "quadrupole_coupling_size_MHz": 9.99, "highest_NQR_line_MHz": 2.14}, "Sc": {"Vzz_1e21_V_per_m2": -1.71, "asymmetry": 0.37, "isotope": "45Sc", "quadrupole_coupling_size_MHz": 9.08, "highest_NQR_line_MHz": 1.92}, "Sb": {"Vzz_1e21_V_per_m2": 1.68, "asymmetry": 0.0, "Vzz_axis": "along c", "isotope": "121Sb", "quadrupole_coupling_size_MHz": 22.0, "highest_NQR_line_MHz": 6.61}}}, "structure": {"cell": {"a": 4.484, "c": 17.096}, "sites": [["La", "4e", 0, 0, 0.1768], ["Sc", "4c", 0, 0.5, 0], ["Sb", "4e", 0, 0, 0.3778]], "relaxed_in": "r²SCAN+rVV10", "starting_structure": "a calculated one from the Materials Project"}, "ground_state": {"method": "r²SCAN+rVV10", "program": "dft", "energy_above_hull_meV_per_atom": 0, "magnetic_order": "ferromagnetic"}, "notes_on_the_results": {"notes": ["By Löwdin's projections, Sb's p orbital along the axis of Vzz holds 1.32 electrons, and the two across it 1.30 each on average. These counts move charge from anions to cations, so they compare only between sites with like neighbours, and to about 0.03 electron. So small an imbalance says little about the gradient.", "At La and Sc, a coarser mesh of k-points may change the gradient by up to a quarter, or by 0.04 × 10²¹ V/m² where it is small.", "The remaining notes are on the crystal's structure and ground state.", "Learned potentials relaxed some other structures of this formula and put them higher, and DFT didn't calculate them, so one may still be lower.", "Spin–orbit coupling takes the ground state's density of states at the Fermi level from 0.70 to 1.25 per eV per atom. So large a change may come from a sharp peak, and is then unreliable."]}, "run_times": {"this_property": ["r²SCAN+rVV10 single point with electric field gradients, 2 runs (6 atoms, spin-polarised): 43 s (2,352 k-points) and 52 s (1,125 k-points) on 16 vCPUs.", "r²SCAN+rVV10 single point (6 atoms, 512 k-points, spin-polarised): 99 s on 4 vCPUs (AMD EPYC).", "Together these used 32 vCPU-minutes."]}}